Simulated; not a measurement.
{"formula": "Sr2LuPaO6", "space_group": "P2_1/c", "property": "electric field gradients and quadrupole couplings", "method": {"name": "r²SCAN", "program": "dft", "known_error": "In our tests on 74 crystals, 83 quadrupole couplings of various elements lay typically 10% from the measured ones, and within 25% four times in five, though small ones can be far off."}, "notes": ["The gradients are for atoms at rest. Vzz is the tensor's principal value of largest size. A coupling is the size of eQVzz/h, for the isotope's tabulated quadrupole moment Q (Stone, IAEA, INDC(NDS)-0833, 2021). A site's number counts its element's sites in the structure's order. The gradients are calculated with harder PAW data than usual, which can change the gradients at elements other than Pa by about a tenth.", "Spin–orbit coupling is left out, which can move the gradients at and beside Lu and Pa. In our tests it moved some heavy elements' by next to nothing, and Bi's in Bi₂Se₃ by over half.", "The remaining notes are on the crystal's structure and ground state.", "Few compounds of Pa have been made, so a missing competing phase is likelier than usual.", "Where empty 5f levels set the gap, that in r²SCAN can be far narrower than a hybrid functional's, and we haven't tested it against measurement.", "With spin–orbit coupling a gap in r²SCAN is usually too narrow, so it needn't be nearer the real one than the gap without."], "caution": "Some of these results are doubtful; see the notes after them.", "structure": {"cell": {"a": 5.94, "b": 6.063, "c": 10.352, "beta": 125.18}, "sites": [["Sr", "4e", 0.261, 0.0433, 0.7495], ["Lu", "2a", 0, 0, 0], ["Pa", "2d", 0.5, 0, 0.5], ["O", "4e", 0.1542, 0.0358, 0.2523], ["O", "4e", 0.257, 0.7022, 0.0509], ["O", "4e", 0.3516, 0.208, 0.0536]], "relaxed_in": "r²SCAN", "starting_structure": "a guess, made by putting other elements into a known structure and scaling its cell"}, "values": {"sites": {"Sr": {"Vzz_1e21_V_per_m2": -5.36, "asymmetry": 0.2, "isotope": "87Sr", "quadrupole_coupling_size_MHz": 39.5, "highest_NQR_line_MHz": 6.57}, "Lu": {"Vzz_1e21_V_per_m2": 4.33, "asymmetry": 0.27, "isotope": "175Lu", "quadrupole_coupling_size_MHz": 365, "highest_NQR_line_MHz": 77.7}, "Pa": {"Vzz_1e21_V_per_m2": 11.2, "asymmetry": 0.24, "Vzz_axis": "at 51° to its shortest bond (to O)"}, "O1": {"Vzz_1e21_V_per_m2": -0.78, "asymmetry": 0.82, "isotope": "17O", "quadrupole_coupling_size_MHz": 0.482, "highest_NQR_line_MHz": 0.131}, "O2": {"Vzz_1e21_V_per_m2": 1.45, "asymmetry": 0.44, "isotope": "17O", "quadrupole_coupling_size_MHz": 0.895, "highest_NQR_line_MHz": 0.26}, "O3": {"Vzz_1e21_V_per_m2": 1.43, "asymmetry": 0.47, "isotope": "17O", "quadrupole_coupling_size_MHz": 0.886, "highest_NQR_line_MHz": 0.256}}}, "ground_state": {"method": "r²SCAN", "program": "dft", "energy_above_hull_meV_per_atom": 0, "magnetic_order": "none"}, "notes_on_the_results": {"notes": ["Where the asymmetry is near 1, Vzz's sign and axis say little."]}, "run_times": {"this_property": ["r²SCAN single point with electric field gradients (20 atoms, 140 k-points, 800 eV cutoff): 45 s on 16 vCPUs (Intel Xeon)."]}}